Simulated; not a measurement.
{"formula": "Sn(NH2)2F2", "space_group": "C2/m", "property": "Seebeck coefficient against doping and temperature", "of": {"carriers": "holes"}, "method": {"name": "Boltzmann equation at a constant relaxation time, on r²SCAN's bands with spin–orbit coupling and without rVV10", "program": "The DFT code and BoltzTraP2 26.3.1", "known_error": "In our only tests with gaps over 1 eV in r²SCAN, on three oxides and TiCoSb, whose gaps reach 2.2 eV, it fell short of all 14 measured coefficients, typically by a third."}, "notes": ["BoltzTraP2 interpolated the bands from 610 k-points that symmetry leaves distinct, and misses further points near the edges by about 1 meV.", "Each mass is that of one parabolic band with as many holes and the same conductivity or Seebeck coefficient.", "While one sign of carrier conducts, the coefficient depends on how the relaxation time changes with energy, and not on its length. The second set of values has scattering in proportion to the density of states, which in doped crystals missed measurements by more, nearly always falling short, and sometimes had the wrong sign.", "The highest power factor is sought among the dopings of 10¹⁷ to 10²¹ per cm³ that give the coefficient the carriers' own sign, and leave the Fermi level within 0.5 eV of the gap.", "Doping only moves the Fermi level in the static crystal's bands, which is crude at 10²¹ per cm³. Phonon drag and polarons are left out, and whether the crystal can be so doped or so heated isn't calculated.", "The remaining notes are on the crystal's structure and ground state.", "The gap in r²SCAN+rVV10 is typically 20 to 30% too narrow, by our tests."], "caution": "Some of these results are doubtful; see the notes after them.", "structure": {"cell": {"a": 10.676, "b": 3.265, "c": 4.974, "beta": 107.35}, "sites": [["Sn", "2a", 0, 0, 0], ["N", "4i", 0.3891, 0, 0.7629], ["H", "4i", 0.294, 0, 0.7696], ["H", "4i", 0.3872, 0, 0.5567], ["F", "4i", 0.1195, 0, 0.7548]], "relaxed_in": "r²SCAN+rVV10", "starting_structure": "a measured one, of the deuterated compound, from the Crystallography Open Database"}, "values": {"net_doping_per_cm3": [1e+18, 1e+19, 1e+20, 1e+21], "seebeck_coefficient_microvolt_per_K": {"300 K": [696, 497, 301, 114], "600 K": [752, 554, 355, 155], "900 K": [776, 577, 378, 176]}, "seebeck_coefficient_with_scattering_by_density_of_states_microvolt_per_K": {"300 K": [658, 461, 272, 132], "600 K": [769, 570, 374, 186], "900 K": [804, 606, 408, 208]}, "seebeck_coefficient_by_axis_microvolt_per_K": {"best conducting": {"300 K": [698, 500, 304, 116], "600 K": [754, 556, 357, 156], "900 K": [777, 578, 380, 177]}, "second": {"300 K": [634, 435, 236, 23], "600 K": [668, 470, 269, 51], "900 K": [685, 486, 286, 70]}, "third": {"300 K": [599, 401, 202, -1], "600 K": [653, 454, 255, 51], "900 K": [696, 498, 300, 113]}}, "conductivity_over_relaxation_time_1e18_per_ohm_m_s": {"300 K": [0.024, 0.24, 2.4, 23], "600 K": [0.023, 0.23, 2.3, 22], "900 K": [0.022, 0.22, 2.2, 21]}, "conductivity_over_relaxation_time_by_axis_1e18_per_ohm_m_s": {"best conducting": {"300 K": [0.07, 0.7, 7.0, 67], "600 K": [0.067, 0.66, 6.6, 65], "900 K": [0.064, 0.64, 6.4, 62]}, "second": {"300 K": [0.0025, 0.025, 0.23, 1.2], "600 K": [0.0013, 0.013, 0.12, 0.74], "900 K": [0.00081, 0.008, 0.077, 0.51]}, "third": {"300 K": [0.00023, 0.0023, 0.02, 0.072], "600 K": [9.5e-05, 0.00094, 0.0088, 0.047], "900 K": [5.9e-05, 0.00059, 0.0056, 0.037]}}, "fermi_level_below_the_valence_band_top_eV": {"300 K": [-0.14, -0.08, -0.02, 0.06], "600 K": [-0.34, -0.22, -0.1, 0.05], "900 K": [-0.55, -0.37, -0.19, 0.02]}, "conductivity_mass_in_electron_masses": {"300 K": [1.2, 1.2, 1.2, 1.2], "600 K": [1.2, 1.2, 1.3, 1.3], "900 K": [1.3, 1.3, 1.3, 1.3]}, "seebeck_mass_in_electron_masses": {"300 K": [4.8, 4.8, 4.8, 4.2], "600 K": [3.7, 3.7, 3.7, 3.2], "900 K": [3.0, 3.0, 2.9, 2.6]}, "highest_power_factor_over_relaxation_time_1e10_W_per_m_K2_s": {"300 K": 34, "600 K": 54, "900 K": 65}, "doping_at_that_power_factor_per_cm3": {"300 K": 5e+20, "600 K": 7e+20, "900 K": 9e+20}, "seebeck_coefficient_at_that_power_factor_microvolt_per_K": {"300 K": 166, "600 K": 182, "900 K": 186}, "gap_of_these_bands_eV": 3.8}, "ground_state": {"method": "r²SCAN+rVV10", "program": "dft", "energy_above_hull_meV_per_atom": 0, "magnetic_order": "none"}, "notes_on_the_results": {"notes": ["The bands have a gap of 3.80 eV, against a gap of 3.80 eV without spin–orbit coupling.", "Within 0.3 eV of their top, the valence bands have maxima at the zone-boundary point k = (1, 0, 0) (one valley). Here k is in the reciprocal axes of the conventional cell. Valleys with a barrier of under 15 meV between them count as one.", "The values without an axis are for grains of all orientations side by side. In so low a symmetry the axes are the conductivity's principal ones, which are found anew at each doping and temperature. It can conduct under 5% as well along the second and along the third as it does at best, so the coefficient there is of little use."]}, "run_times": {"this_property": ["r²SCAN single point, 2 runs (9 atoms): 5 s (120 k-points) and 7 s (450 k-points) on 4 vCPUs (AMD EPYC).", "r²SCAN single point with band energies, 4 runs (9 atoms, 120 k-points): from 4 s (bands at 21 k-points) to 9 s (bands at 217 k-points) on 4 vCPUs (AMD EPYC), summing to 22 s.", "r²SCAN+SOC single point with band energies, 3 runs (9 atoms, 120 k-points): from 11 s (bands at 268 k-points) to 24 s (bands at 254 k-points) on 16 vCPUs (Intel Xeon), summing to 47 s.", "BoltzTraP2, band interpolation and Boltzmann transport (9 atoms, 3 bands, 610 irreducible k-points): 10 s on 4 vCPUs (AMD EPYC).", "BoltzTraP2, band interpolation and search for valleys (9 atoms, 3 bands, 610 irreducible k-points): 9 s on 4 vCPUs (AMD EPYC).", "Together these used 16 vCPU-minutes."]}}